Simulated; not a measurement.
{"formula": "YIn2", "space_group": "Imma", "property": "relaxed structure and formation energy", "method": {"name": "r²SCAN", "program": "dft", "known_error": "On alloys and other crystals with few anions or none in our tests, it missed measured formation enthalpies by 0.05 eV per atom and volumes by 1.5% on average. Its competing phases and elements may have used any of our builds. Put on one zero, their energies agreed within 0.13 meV per atom in nine of ten, but about one magnetic run in fifty ended in another state."}, "notes": ["A learned potential took the relaxation's first steps, and DFT finished it. No distortion of lower symmetry was looked for, except any that an order of spins or orbitals brings, so the crystal may be unstable against one.", "The hull is built from a list of measured and predicted phases of these elements, in the same method. Most of those were relaxed by a learned potential and then loosely by DFT, which in a few left the potential's cell as it was.", "In our tests the cohesive energies of 22 transition metals missed by 0.4 eV per atom on average, and a compound carries its elements' errors in proportion.", "The states at the Fermi level are averaged over about 0.1 eV.", "The formation energy is relative to hcp Y (ferromagnetic in r²SCAN, unlike the real metal; the moments lower that metal by about 40 meV per Y atom) and tetragonal In."], "structure": {"cell": {"a": 4.624, "b": 7.341, "c": 9.06}, "sites": [["Y", "4e", 0, 0.25, 0.0606], ["In", "8h", 0, 0.0446, 0.6573]], "relaxed_in": "r²SCAN", "before_relaxation": {"source": "a calculated one from the Alexandria database", "space_group": "Imma", "cell": {"a": 4.688, "b": 7.304, "c": 9.104}, "sites": [["Y", "4e", 0, 0.25, 0.0562], ["In", "8h", 0, 0.0405, 0.6582]]}}, "values": {"formation_energy_eV_per_atom": -0.56, "energy_above_hull_meV_per_atom": 30, "cohesive_energy_eV_per_atom": 3.53, "band_gap_eV": 0.0, "states_at_fermi_level_per_eV_per_atom": 0.58, "unenhanced_sommerfeld_coefficient_mJ_per_K2_per_mol_of_atoms": 1.36, "density_g_per_cm3": 6.88, "volume_Å3_per_atom": 25.63, "magnetic_order": "none", "dimensions_of_bonding": 3, "is_polar": false, "nearest_neighbours_Å": {"In–In": 2.86, "Y–In": 3.28}, "neighbours": {"Y": "10 In (4 at 3.28, 2 at 3.35 and 4 at 3.39 Å) and 2 Y at 3.83 Å", "In": "4 In (2 at 2.86, 1 at 2.92 and 1 at 3.02 Å) and 5 Y (2 at 3.28, 1 at 3.35 and 2 at 3.39 Å)"}, "lowest_mixture_of_other_formulas": [{"formula": "Y3In5", "space_group": "Pnma", "share_of_atoms": 0.667, "formation_energy_eV_per_atom": -0.621, "structure_is_from": "the Materials Project"}, {"formula": "YIn3", "space_group": "Pm-3m", "share_of_atoms": 0.333, "formation_energy_eV_per_atom": -0.528, "structure_is_from": "the Materials Project"}], "energy_above_that_mixture_meV_per_atom": 30}, "notes_on_the_results": {"notes": ["Another structure of this formula, one built by analogy with a form of LuIn₂, in space group Cmmm, lies 13 meV per atom below the crystal. That structure has a formation energy of −0.573 eV per atom and 25.4 Å³ per atom, and is listed with 6 atoms in its primitive cell. On its own mesh of k-points, that structure's gap is zero in r²SCAN.", "The relaxed crystal is itself among the listed phases, one built by analogy with a form of LaIn₂.", "No lower state came from starting with parallel or opposed spins."]}, "run_times": {"relaxation_and_ground_state": ["The learned potential PET-MAD, first guess at the structure, which DFT may not use (6 atoms): 12 s on 4 vCPUs (AMD EPYC).", "r²SCAN single point, 9 runs: from 9 s (6 atoms, 256 k-points, light settings) to 28 s (12 atoms, 128 k-points, spin-polarised, light settings) on 4 vCPUs (Intel Xeon), summing to 2.8 min.", "r²SCAN single point, 2 runs (12 atoms, 128 k-points, spin-polarised, light settings): 9 to 11 s each on 16 vCPUs (Intel Xeon).", "r²SCAN relaxation, 2 runs (6 atoms): 8 s (576 k-points, 3 steps) and 9 s (288 k-points, 5 steps) on 16 vCPUs (Intel Xeon).", "r²SCAN single point with band energies (6 atoms, 288 k-points, bands at 244 k-points): 9 s on 16 vCPUs (AMD EPYC).", "Together these used 24 vCPU-minutes."]}}